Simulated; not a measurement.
{"formula": "LiGaSi2O6", "space_group": "C2/c", "property": "point defect", "of": {"defect": "interstitial H"}, "method": {"name": "HSE06 supercell at one k-point, with the atoms held where r²SCAN left them after a search in PBEsol, and corrected for its size", "program": "VASP 6.6.1, with our DFT code for the band gap and the permittivities, and pydefect 0.10.1 for the correction", "known_error": "Hydrogen's levels were 0.09 eV from measured ones on average in eight semiconductors, though in wide gaps it came out deep where a shallow state is also seen."}, "notes": ["Charges from +1 to −1 were calculated, in a supercell of 80 atoms whose images lie 9.6 Å apart. There, at one mean-value k-point, away from Γ, VASP relaxed eleven defect structures with PBEsol, and then, with r²SCAN, the best at each charge that the defect held. A relaxation stops, often at its first step in the second functional, once it is predicted to gain under 4 meV more in the first or 8 meV in the second, and that gain is counted. One that runs out of steps may have up to 50 meV left. The size correction (after Kumagai and Oba) uses a static permittivity of 7.3 to 9.6 by axis.", "Only its likeliest places were calculated, so a lower one may have been missed. Only the nearest neighbours are listed, so longer bonds may be left out.", "The remaining notes are on the crystal's structure and ground state.", "The gap in r²SCAN is typically 20 to 30% too narrow, by our tests."], "caution": "Some of these results are doubtful; see the notes after them.", "values": {"host_band_gap_eV": 6.51, "stable_charges": [1, -1], "transition_levels": [{"charges": "+1/-1", "above_valence_band_eV": 4.89, "below_conduction_band_eV": 1.62}]}, "structure": {"cell": {"a": 9.563, "b": 8.594, "c": 5.274, "beta": 110.34}, "sites": [["Li", "4e", 0, 0.243, 0.25], ["Ga", "4e", 0, 0.5987, 0.25], ["Si", "8f", 0.2026, 0.0912, 0.7383], ["O", "8f", 0.114, 0.4159, 0.1444], ["O", "8f", 0.133, 0.2616, 0.6707], ["O", "8f", 0.1432, -0.0034, 0.4537]], "relaxed_in": "r²SCAN", "starting_structure": "a measured one from the Crystallography Open Database"}, "ground_state": {"method": "r²SCAN", "program": "our DFT code", "energy_above_hull_meV_per_atom": 13, "magnetic_order": "none"}, "notes_on_the_results": {"notes": ["The perfect crystal gains by a distortion that a defect or a carrier set off in another calculation, so it is probably unstable at 0 K, and these numbers are for the undistorted form.", "VASP then ran HSE06 on four of the defect's structures and on the perfect cell, with the atoms held. Those are the states that were stable in r²SCAN or might become so, and the hybrid hasn't tested any other charge. The valence-band top is the perfect cell's highest level, moved by r²SCAN's step from its k-point to the true top, and the gap of 6.5 eV is HSE06's by our DFT code.", "As the Fermi level rises through the gap, the defect's charge goes from +1 to −1. (+1/−1) lies 4.89 eV above the valence-band top and 1.62 eV below the conduction-band bottom. It takes more than one electron at once (negative U), and there the charge 0 lies 1.28 eV higher.", "Counting from the valence-band top, the study from r²SCAN's energies, in the same gap, has (+1/−1) at 4.83 eV.", "At a charge of +1, it has 1 O at 1.01 Å. At a charge of −1, it has 2 Si at 1.64 to 1.68 Å.", "HSE06 often makes so wide a gap too narrow, by a few tenths of an eV or, in the widest, by over 2 eV, so levels may lie further from one edge or both than is given, and one just inside the true gap may be missed.", "Another form of this crystal is 1 meV per atom lower, so this one may be unstable to a distortion that this supercell can't hold."]}, "run_times": {"this_property": ["Our DFT code, r²SCAN single point (20 atoms, 48 k-points): 9 s on 4 vCPUs (AMD EPYC).", "Our DFT code, HSE06 single point with band energies (20 atoms, 30 k-points, bands at 1 k-point): 46 s on 16 vCPUs (AMD EPYC).", "Our DFT code, r²SCAN single point with band energies (20 atoms, 96 k-points, bands at 4 k-points): 13 s on 4 vCPUs (AMD EPYC).", "Our DFT code, r²SCAN DFPT Γ-point phonons, permittivity and Born charges with their ground state (20 atoms, 48 k-points, further k-points of its own for the field's response): 27 s on 16 vCPUs (AMD EPYC).", "pydefect, finite-size charge corrections, 17 runs: 2 to 3 s each on 4 vCPUs (AMD EPYC), summing to 36 s.", "Its runs, timed or not, include those on the perfect crystal, and the semilocal search for the defect's structures."]}}